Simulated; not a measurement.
{"formula": "ZnCrF6", "space_group": "R-3", "property": "band gap", "method": {"name": "HSE06, without phonons or spin–orbit coupling", "program": "dft", "known_error": "In our tests on 44 magnetic insulators of 3d metals, HSE06 missed the measured gap, mostly an edge of absorption, by 0.7 eV on average, and was usually too wide."}, "notes": ["The least direct gap is taken within one spin.", "Excitations within a partly filled d shell can absorb light far below this gap.", "Coordinates of k are in the reciprocal axes of the conventional cell.", "The remaining notes are on the crystal's structure and ground state.", "r²SCAN+U can choose the wrong magnetic order, or give one to a crystal that really has none."], "values": {"band_gap_eV": 3.09, "gap_type": "indirect", "valence_top_at": "zone-boundary point k = (0, 0.5, 1)", "conduction_bottom_at": "Γ", "least_direct_gap_eV": 3.2, "least_direct_gap_at": "Γ", "sizes_of_the_largest_moments_within_atomic_spheres_μB": {"Cr": 1.64}}, "structure": {"cell": {"a": 4.98, "c": 13.337}, "sites": [["Zn", "3a", 0, 0, 0], ["Cr", "3b", 0, 0, 0.5], ["F", "18f", 0.0198, 0.3843, 0.2462]], "relaxed_in": "r²SCAN+U (U = 1 eV on Cr)", "starting_structure": "a calculated one from the Materials Project"}, "ground_state": {"method": "r²SCAN+U", "program": "dft", "energy_above_hull_meV_per_atom": 0, "band_gap_eV": 1.01, "magnetic_order": "ferromagnetic"}, "notes_on_the_results": {"notes": ["Both edges belong to the majority spin."]}, "run_times": {"this_property": ["HSE06 single point with band energies (8 atoms, 81 k-points, bands at 3 k-points, spin-polarised): 18 s on 16 vCPUs (AMD EPYC)."]}}